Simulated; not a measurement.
{"formula": "MnGa2Se4", "space_group": "I-42m", "property": "phonon spectrum", "method": {"name": "harmonic phonons by finite displacements in r²SCAN", "program": "The DFT code for the forces and phonopy 4.13 for the interpolation, with our own scripts for the force constants and sums", "known_error": "In our tests of r²SCAN on magnetic insulators, mostly with a U, the highest optical frequency at Γ, without any longitudinal shift, was typically 1% from the measured one and at worst 35% (17 crystals), and the entropy, which lacks the spins' part, up to 22% too low (4)."}, "notes": ["The force constants are from frozen waves at 4 distinct wavevectors, on a superlattice that is at least 10 Å across.", "The LO–TO splitting is from Born charges and ε∞ found by perturbation theory with PBEsol+U, on the crystal as relaxed in PBEsol+U, with a U of 3.9 eV on Mn, so the longitudinal modes and the highest frequency are less sure than the rest.", "The optical frequencies at Γ are without the shift of the longitudinal modes.", "The sums over the modes are given whether or not the crystal survives to each temperature, and leave out anharmonicity, thermal expansion and the spins' part.", "An instability between the calculated wavevectors could be missed, as could a weak one to a uniform strain.", "The Debye temperature is that of a Debye spectrum with the same mean frequency, and can lie far from the usual one, which rests on the sound waves.", "The dispersion's lines are in the reciprocal axes of the conventional cell, and run from Γ up to the wave that doubles the primitive cell. A point with * is interpolated, which is least sure for the lowest branches, and can make a real mode imaginary. At ζ = 0 the longitudinal modes have their shift for that direction.", "Wavevectors q are in the reciprocal axes of the conventional cell.", "The remaining notes are on the crystal's structure and ground state.", "A real form can lie above another if it is made at high pressure or temperature. DFT can also misrank two forms, as r²SCAN puts rutile above anatase, and hcp Co above bcc.", "r²SCAN can choose the wrong magnetic order, or give one to a crystal that really has none."], "caution": "The crystal's structure or ground state is in some doubt; see the notes after the results.", "structure": {"cell": {"a": 5.469, "c": 11.677}, "sites": [["Mn", "2a", 0, 0, 0], ["Ga", "4d", 0, 0.5, 0.25], ["Se", "8i", 0.232, 0.232, 0.3755]], "relaxed_in": "r²SCAN", "starting_structure": "a calculated one from the Materials Project"}, "values": {"has_imaginary_modes": false, "highest_frequency_cm-1": 290, "optical_frequencies_at_gamma_cm-1": [78, 78, 90, 107, 107, 115, 136, 190, 194, 216, 216, 219, 220, 220, 227, 227, 236, 270], "highest_longitudinal_frequency_at_gamma_cm-1": 287, "frequencies_at_zone_boundary_cm-1": {"q = (0, 0, 1)": [44, 44, 70, 70, 71, 80, 94, 99, 99, 159, 166, 197, 213, 213, 222, 222, 229, 235, 235, 238, 290], "q = (1/2, 1/2, 0)": [46, 49, 56, 58, 71, 76, 78, 108, 124, 174, 175, 186, 217, 219, 223, 223, 224, 229, 239, 252, 257], "q = (1/2, 0, 1/2)": [49, 59, 76, 78, 87, 93, 101, 107, 110, 141, 161, 175, 215, 225, 226, 226, 229, 236, 238, 249, 251]}, "dispersion_cm-1": {"(ζ, 0, 0)": {"ζ = 0": [0, 0, 0, 78, 79, 90, 107, 107, 115, 136, 190, 194, 216, 219, 219, 220, 225, 227, 236, 255, 270], "ζ = 1/4*": [30, 43, 53, 77, 89, 90, 97, 102, 115, 136, 178, 185, 215, 221, 224, 224, 227, 233, 236, 255, 259], "ζ = 1/2*": [52, 58, 68, 81, 88, 96, 103, 106, 108, 141, 162, 173, 215, 224, 226, 227, 231, 237, 240, 245, 251], "ζ = 3/4*": [49, 59, 68, 74, 79, 90, 92, 103, 108, 157, 158, 182, 216, 220, 225, 227, 227, 232, 238, 242, 273], "ζ = 1": [44, 44, 70, 70, 71, 80, 94, 99, 99, 159, 166, 197, 213, 213, 222, 222, 229, 235, 235, 238, 290]}, "(ζ, ζ, 0)": {"ζ = 0": [0, 0, 0, 78, 79, 90, 107, 107, 115, 136, 190, 194, 216, 219, 219, 220, 225, 227, 236, 255, 270], "ζ = 1/8*": [20, 25, 44, 77, 86, 89, 101, 105, 114, 137, 184, 190, 218, 218, 221, 223, 227, 230, 235, 254, 265], "ζ = 1/4*": [35, 49, 70, 74, 79, 90, 94, 98, 114, 145, 179, 185, 217, 219, 222, 225, 231, 232, 237, 253, 254], "ζ = 3/8*": [44, 59, 67, 68, 69, 74, 80, 105, 121, 159, 182, 183, 218, 218, 223, 224, 225, 233, 242, 246, 256], "ζ = 1/2": [46, 49, 56, 58, 71, 76, 78, 108, 124, 174, 175, 186, 217, 219, 223, 223, 224, 229, 239, 252, 257]}, "(0, 0, ζ)": {"ζ = 0": [0, 0, 0, 78, 78, 90, 107, 107, 118, 136, 190, 194, 216, 216, 220, 220, 227, 227, 230, 236, 287], "ζ = 1/4*": [15, 15, 24, 77, 77, 88, 106, 106, 114, 140, 191, 191, 215, 215, 221, 221, 228, 228, 232, 235, 288], "ζ = 1/2*": [29, 29, 46, 75, 75, 85, 103, 103, 106, 147, 183, 193, 214, 214, 222, 222, 231, 231, 233, 235, 289], "ζ = 3/4*": [40, 40, 63, 71, 71, 82, 98, 100, 100, 154, 173, 196, 213, 213, 222, 222, 230, 234, 234, 237, 290], "ζ = 1": [44, 44, 70, 70, 71, 80, 94, 99, 99, 159, 166, 197, 213, 213, 222, 222, 229, 235, 235, 238, 290]}}, "density_of_states": {"bin_width_cm-1": 20, "percent_of_modes": [0, 2, 8, 13, 10, 9, 2, 4, 7, 3, 7, 25, 10, 1, 0]}, "mean_frequency_cm-1": 157, "mean_frequency_by_element_cm-1": {"Mn": 164, "Ga": 173, "Se": 148}, "debye_temperature_of_the_mean_frequency_K": 302, "widest_gap_cm-1": 16, "branch_groups": [{"branches": 9, "range_cm-1": [0, 129], "kinetic_energy_percent": {"Se": 61, "Ga": 26, "Mn": 13}}, {"branches": 3, "range_cm-1": [136, 197], "kinetic_energy_percent": {"Se": 87}}, {"branches": 9, "range_cm-1": [213, 290], "kinetic_energy_percent": {"Se": 43, "Ga": 38, "Mn": 18}}], "zero_point_energy_meV_per_atom": 29.3, "vibrational_free_energy_meV_per_atom": {"50 K": 28, "100 K": 24, "200 K": 2, "298 K": -30, "600 K": -172, "1000 K": -420}, "vibrational_entropy_J_per_K_mol_atoms": {"50 K": 4.9, "100 K": 13.4, "200 K": 26.9, "298 K": 36.0, "600 K": 53.0, "1000 K": 65.6}, "isochoric_heat_capacity_J_per_K_mol_atoms": {"50 K": 8.4, "100 K": 16.3, "200 K": 22.1, "298 K": 23.6, "600 K": 24.6, "1000 K": 24.8}, "isochoric_specific_heat_at_298_K_J_per_g_K": 0.323, "mean_on_site_force_constant_N_per_m": {"Mn": 104, "Ga": 148, "Se": 125}, "rms_displacement_along_one_axis_at_298_K_Å": {"Mn": 0.118, "Ga": 0.106, "Se": 0.106}, "rms_displacement_along_one_axis_at_0_K_Å": {"Mn": 0.051, "Ga": 0.045, "Se": 0.044}, "rms_displacement_by_axis_at_298_K_Å": {"Mn": {"c": 0.108, "perpendicular to c": 0.123}, "Ga": {"c": 0.113, "perpendicular to c": 0.102}, "Se": {"c": 0.107, "perpendicular to c": 0.106}}}, "measured": ["Measured on Mn(GaSe2)2 (I-4): highest zone-centre phonon 255.3 cm⁻¹ (single crystal, 295 K, polarised Raman)."], "ground_state": {"method": "r²SCAN", "program": "dft", "energy_above_hull_meV_per_atom": 12, "magnetic_order": "antiferromagnetic"}, "notes_on_the_results": {"notes": ["The zone's boundary is listed only where a wave doubles the cell. The softest mode there has 58% of its kinetic energy on Se and 34% on Ga, and moves the atoms mostly perpendicular to c. Ga moves furthest.", "The forces are those of its calculated antiferromagnetic order at 0 K.", "The remaining notes are on the crystal's structure and ground state.", "The crystal lies 12 meV per atom above another structure of this formula, a measured one (COD 7222755) in space group I-4.", "Without a U, the gap in r²SCAN of a compound with moments on an open d shell can be several times too narrow."]}, "run_times": {"this_property": ["r²SCAN single point (14 atoms, 64 k-points, spin-polarised): 38 s on 4 vCPUs (AMD EPYC).", "r²SCAN single point, 29 runs (spin-polarised): from 18 s (14 atoms, 64 k-points) to 46 s (28 atoms, 32 k-points) on 16 vCPUs (AMD EPYC), summing to 16 min.", "PBEsol+U single point (14 atoms, 32 k-points, spin-polarised): 14 s on 4 vCPUs (Intel Xeon 6975P-C).", "PBEsol+U single point (14 atoms, 128 k-points, spin-polarised): 13 s on 16 vCPUs (Intel Xeon).", "PBEsol+U relaxation (14 atoms, 64 k-points, spin-polarised, 6 steps): 36 s on 4 vCPUs (AMD EPYC 9R14).", "PBEsol+U single point with band energies, 2 runs (14 atoms, 128 k-points, spin-polarised): 34 s (bands at 22 k-points) and 88 s (bands at 27 k-points) on 4 vCPUs.", "PBEsol+U single point with band energies (14 atoms, 128 k-points, bands at 9 k-points, spin-polarised): 4 s on one H100 GPU.", "PBEsol+U DFPT permittivity and Born charges with their ground state (14 atoms, 64 k-points, 240-point k-mesh for the field's response in a reduced basis, spin-polarised): 3.2 min on 32 vCPUs (AMD EPYC).", "PBEsol+U DFPT permittivity and Born charges with their ground state (14 atoms, 294 k-points, 2,048-point k-mesh for the field's response in a reduced basis, spin-polarised): 10 min on one H100 GPU.", "phonopy, phonon spectrum and thermal properties from given force constants (7 atoms): 2 s on 4 vCPUs (AMD EPYC).", "phonopy, phonon density of states from given force constants (7 atoms): 2 s on 4 vCPUs (AMD EPYC).", "phonopy, phonon dispersion from given force constants (7 atoms): 2 s on 4 vCPUs (AMD EPYC).", "Together these used 6.2 vCPU-hours and 10 min of an H100."]}}